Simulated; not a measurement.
{"series": "Selective deposition: each inhibitor on chlorinated monoclinic HfO₂(-111), with 2.3 terminal Cl and 6.9 bridging Cl per nm²", "what_changes": "the inhibitor", "about": "These values are gathered from the members' own records, and the series may have further members that aren't given here. A pair of members is compared in the methods that have both. The methods disagree on it if two put it in opposite orders, each by more than any stated margin, and it's otherwise too close to tell if one is within that margin. Signs are counted likewise. A percentage is null where the mean size is within the margin. Agreement between methods doesn't show that they're right.", "quantities": [{"quantity": "the whole molecule's adsorption energy, in eV", "methods_and_checks": ["Plane-wave PAW DFT on slabs in the DFT code. Learned potentials proposed the structures, r²SCAN+rVV10 converged them, and any other method is a single point on those. Energies have no zero-point terms. The fastest of the searched reactions is taken for each member, by transition-state theory at 250 °C and 10 Pa, so its sort can change along the series. No rate can exceed the gas's collisions with a site. A star marks what is bound to the surface, and an amorphous face is one small patch, whose sites may not be typical. A product can fall back until its by-product leaves, or until a further step uses it up, which is assumed to take a second. An H atom that splits off an arriving molecule on a metal is assumed not to return. This method's transition states missed our check against measurements: r²SCAN+rVV10 put 18 of 19, mostly of small molecules on silicon and metals, lower against the gas than experiments do, and was off by 0.38 eV on average (76% of their mean size, or 3.7 decades in a rate at 250 °C), and rev-vdW-DF2 by 0.30 eV (59%). A second check judged r²SCAN+rVV10's mean errors by pass marks that we fixed beforehand. Its measurements are mostly of small molecules, and its desorptions mostly of weakly bound ones, near 200 K. The 55 free-energy barriers to desorption from metals were 22% off, mostly too high, which passes, but is no better than guessing one value for all (rev-vdW-DF2 was 30% off, mostly too low, and misses). Without Au and Ag r²SCAN+rVV10's error is 32%, which would miss. The 31 on bare oxides and graphite were 18% off, which passes (rev-vdW-DF2 was 29% off, and misses). The 20 prefactors of desorption were 1.5 decades off, mostly too high, which only just passes, but is no better than guessing one value for all. The 16 free-energy barriers to a first reaction on metals were 26% off, mostly too low, which misses (rev-vdW-DF2 was 26% off, mostly too low, and misses). The 14 free-energy barriers to a layer's decomposition on metals were 51% off, mostly too high, which misses, and is no better than guessing one value for all (rev-vdW-DF2 was 50% off, and misses). The worst was four times too high, in a perfect layer that left its fragments no free site, and 3 more layers gave no value. The 10 chances that a precursor reacts at a collision were 4.2 decades off, too high in 8, which misses, and is no better than guessing one value for all (rev-vdW-DF2 was 4.0 decades off, too high in 8, and misses). About half of those references are our estimates from the dose that saturates a face, whereas the calculation is for its best site. The 12 chances that H₂ or CH₄ reacts at a collision with a metal were 1.6 decades off, too high in 12, which passes (rev-vdW-DF2 was 1.0 decades off, too high in 10, and passes). The 43 full layers' densities were 27% off, which misses. On metals the outcome was right for 42 of 43 molecules that react on heating, and 18 of 27 that leave whole, which misses. Another 5 of its slowest cases hadn't ended. No rate was checked for a precursor of Mo, Ru or Hf, on a native oxide, or for any precursor on a layer. These are calculated steps on ideal slabs, and no forecast of whether or where a film grows, even where the methods agree. A rule that we built on such steps called 22 of 50 published cases of selective deposition rightly (44%), where always saying “no selectivity” gets 25."], "members": [{"member": "BuSH [butanethiol]", "r²SCAN+rVV10": -0.53, "rev-vdW-DF2": -0.48, "optB88-vdW": -0.64, "HSE06-D3(BJ)": -0.65, "ωB97M-V": -0.6}, {"member": "SiMe₃(NMe₂) [(dimethylamino)trimethylsilane]", "r²SCAN+rVV10": -0.51, "rev-vdW-DF2": -0.46, "optB88-vdW": -0.66, "HSE06-D3(BJ)": -0.63}, {"member": "aniline", "r²SCAN+rVV10": -0.66, "rev-vdW-DF2": -0.6, "optB88-vdW": -0.76, "HSE06-D3(BJ)": -0.76, "ωB97M-V": -0.73}], "agreement": {"margin": 0.03, "all methods": {"on_each_member's_sign": {"agree": 3, "disagree": 0}, "on_each_pair's_order": {"agree": 2, "disagree": 0, "too_close_to_tell": 1}}, "rev-vdW-DF2 against r²SCAN+rVV10": {"on_each_member's_sign": {"agree": 3, "disagree": 0}, "on_each_pair's_order": {"agree": 2, "disagree": 0, "too_close_to_tell": 1}, "mean_difference": 0.0533, "mean_absolute_difference_as_percent_of_the_mean_size": 9.4, "mean_absolute_difference_in_changes_between_members_as_percent_of_their_mean_size": 6.7}, "optB88-vdW against r²SCAN+rVV10": {"on_each_member's_sign": {"agree": 3, "disagree": 0}, "on_each_pair's_order": {"agree": 2, "disagree": 0, "too_close_to_tell": 1}, "mean_difference": -0.12, "mean_absolute_difference_as_percent_of_the_mean_size": 21.2, "mean_absolute_difference_in_changes_between_members_as_percent_of_their_mean_size": 33.3}, "HSE06-D3(BJ) against r²SCAN+rVV10": {"on_each_member's_sign": {"agree": 3, "disagree": 0}, "on_each_pair's_order": {"agree": 2, "disagree": 0, "too_close_to_tell": 1}, "mean_difference": -0.113, "mean_absolute_difference_as_percent_of_the_mean_size": 20.0, "mean_absolute_difference_in_changes_between_members_as_percent_of_their_mean_size": 13.3}, "ωB97M-V against r²SCAN+rVV10": {"on_each_member's_sign": {"agree": 2, "disagree": 0}, "on_each_pair's_order": {"agree": 1, "disagree": 0}, "mean_difference": -0.07, "mean_absolute_difference_as_percent_of_the_mean_size": 11.8, "mean_absolute_difference_in_changes_between_members_as_percent_of_their_mean_size": 0.0}}}, {"quantity": "the energy of the fastest reaction's top, from the reactants, in eV", "methods_and_checks": ["Plane-wave PAW DFT on slabs in the DFT code. Learned potentials proposed the structures, r²SCAN+rVV10 converged them, and any other method is a single point on those. Energies have no zero-point terms. The fastest of the searched reactions is taken for each member, by transition-state theory at 250 °C and 10 Pa, so its sort can change along the series. No rate can exceed the gas's collisions with a site. A star marks what is bound to the surface, and an amorphous face is one small patch, whose sites may not be typical. A product can fall back until its by-product leaves, or until a further step uses it up, which is assumed to take a second. An H atom that splits off an arriving molecule on a metal is assumed not to return. This method's transition states missed our check against measurements: r²SCAN+rVV10 put 18 of 19, mostly of small molecules on silicon and metals, lower against the gas than experiments do, and was off by 0.38 eV on average (76% of their mean size, or 3.7 decades in a rate at 250 °C), and rev-vdW-DF2 by 0.30 eV (59%). A second check judged r²SCAN+rVV10's mean errors by pass marks that we fixed beforehand. Its measurements are mostly of small molecules, and its desorptions mostly of weakly bound ones, near 200 K. The 55 free-energy barriers to desorption from metals were 22% off, mostly too high, which passes, but is no better than guessing one value for all (rev-vdW-DF2 was 30% off, mostly too low, and misses). Without Au and Ag r²SCAN+rVV10's error is 32%, which would miss. The 31 on bare oxides and graphite were 18% off, which passes (rev-vdW-DF2 was 29% off, and misses). The 20 prefactors of desorption were 1.5 decades off, mostly too high, which only just passes, but is no better than guessing one value for all. The 16 free-energy barriers to a first reaction on metals were 26% off, mostly too low, which misses (rev-vdW-DF2 was 26% off, mostly too low, and misses). The 14 free-energy barriers to a layer's decomposition on metals were 51% off, mostly too high, which misses, and is no better than guessing one value for all (rev-vdW-DF2 was 50% off, and misses). The worst was four times too high, in a perfect layer that left its fragments no free site, and 3 more layers gave no value. The 10 chances that a precursor reacts at a collision were 4.2 decades off, too high in 8, which misses, and is no better than guessing one value for all (rev-vdW-DF2 was 4.0 decades off, too high in 8, and misses). About half of those references are our estimates from the dose that saturates a face, whereas the calculation is for its best site. The 12 chances that H₂ or CH₄ reacts at a collision with a metal were 1.6 decades off, too high in 12, which passes (rev-vdW-DF2 was 1.0 decades off, too high in 10, and passes). The 43 full layers' densities were 27% off, which misses. On metals the outcome was right for 42 of 43 molecules that react on heating, and 18 of 27 that leave whole, which misses. Another 5 of its slowest cases hadn't ended. No rate was checked for a precursor of Mo, Ru or Hf, on a native oxide, or for any precursor on a layer. These are calculated steps on ideal slabs, and no forecast of whether or where a film grows, even where the methods agree. A rule that we built on such steps called 22 of 50 published cases of selective deposition rightly (44%), where always saying “no selectivity” gets 25."], "members": [{"member": "BuSH [butanethiol]", "note": "Cl* + BuSH → SBu* + HCl.", "r²SCAN+rVV10": 1.19, "rev-vdW-DF2": 1.19, "optB88-vdW": 1.1, "HSE06-D3(BJ)": 1.04, "ωB97M-V": 1.31}, {"member": "SiMe₃(NMe₂) [(dimethylamino)trimethylsilane]", "note": "Cl* + SiMe₃(NMe₂) → NMe₂* + SiMe₃Cl.", "r²SCAN+rVV10": 2.49, "rev-vdW-DF2": 2.31, "optB88-vdW": 2.08, "HSE06-D3(BJ)": 2.46}, {"member": "aniline", "note": "Cl* + aniline → NHPh* + HCl. Its saddle is very loose, or another motion's.", "r²SCAN+rVV10": 0.86, "rev-vdW-DF2": 0.91, "optB88-vdW": 0.79, "HSE06-D3(BJ)": 0.69, "ωB97M-V": 0.81}], "agreement": {"margin": 0.03, "all methods": {"on_each_member's_sign": {"agree": 3, "disagree": 0}, "on_each_pair's_order": {"agree": 3, "disagree": 0}}, "rev-vdW-DF2 against r²SCAN+rVV10": {"on_each_member's_sign": {"agree": 3, "disagree": 0}, "on_each_pair's_order": {"agree": 3, "disagree": 0}, "mean_difference": -0.0433, "mean_absolute_difference_as_percent_of_the_mean_size": 5.1, "mean_absolute_difference_in_changes_between_members_as_percent_of_their_mean_size": 14.1}, "optB88-vdW against r²SCAN+rVV10": {"on_each_member's_sign": {"agree": 3, "disagree": 0}, "on_each_pair's_order": {"agree": 3, "disagree": 0}, "mean_difference": -0.19, "mean_absolute_difference_as_percent_of_the_mean_size": 12.6, "mean_absolute_difference_in_changes_between_members_as_percent_of_their_mean_size": 20.9}, "HSE06-D3(BJ) against r²SCAN+rVV10": {"on_each_member's_sign": {"agree": 3, "disagree": 0}, "on_each_pair's_order": {"agree": 3, "disagree": 0}, "mean_difference": -0.117, "mean_absolute_difference_as_percent_of_the_mean_size": 7.7, "mean_absolute_difference_in_changes_between_members_as_percent_of_their_mean_size": 8.6}, "ωB97M-V against r²SCAN+rVV10": {"on_each_member's_sign": {"agree": 2, "disagree": 0}, "on_each_pair's_order": {"agree": 1, "disagree": 0}, "mean_difference": 0.035, "mean_absolute_difference_as_percent_of_the_mean_size": 8.3, "mean_absolute_difference_in_changes_between_members_as_percent_of_their_mean_size": 51.5}}}, {"quantity": "the fastest reaction's barrier from the bound molecule, in eV", "methods_and_checks": ["Plane-wave PAW DFT on slabs in the DFT code. Learned potentials proposed the structures, r²SCAN+rVV10 converged them, and any other method is a single point on those. Energies have no zero-point terms. The fastest of the searched reactions is taken for each member, by transition-state theory at 250 °C and 10 Pa, so its sort can change along the series. No rate can exceed the gas's collisions with a site. A star marks what is bound to the surface, and an amorphous face is one small patch, whose sites may not be typical. A product can fall back until its by-product leaves, or until a further step uses it up, which is assumed to take a second. An H atom that splits off an arriving molecule on a metal is assumed not to return. This method's transition states missed our check against measurements: r²SCAN+rVV10 put 18 of 19, mostly of small molecules on silicon and metals, lower against the gas than experiments do, and was off by 0.38 eV on average (76% of their mean size, or 3.7 decades in a rate at 250 °C), and rev-vdW-DF2 by 0.30 eV (59%). A second check judged r²SCAN+rVV10's mean errors by pass marks that we fixed beforehand. Its measurements are mostly of small molecules, and its desorptions mostly of weakly bound ones, near 200 K. The 55 free-energy barriers to desorption from metals were 22% off, mostly too high, which passes, but is no better than guessing one value for all (rev-vdW-DF2 was 30% off, mostly too low, and misses). Without Au and Ag r²SCAN+rVV10's error is 32%, which would miss. The 31 on bare oxides and graphite were 18% off, which passes (rev-vdW-DF2 was 29% off, and misses). The 20 prefactors of desorption were 1.5 decades off, mostly too high, which only just passes, but is no better than guessing one value for all. The 16 free-energy barriers to a first reaction on metals were 26% off, mostly too low, which misses (rev-vdW-DF2 was 26% off, mostly too low, and misses). The 14 free-energy barriers to a layer's decomposition on metals were 51% off, mostly too high, which misses, and is no better than guessing one value for all (rev-vdW-DF2 was 50% off, and misses). The worst was four times too high, in a perfect layer that left its fragments no free site, and 3 more layers gave no value. The 10 chances that a precursor reacts at a collision were 4.2 decades off, too high in 8, which misses, and is no better than guessing one value for all (rev-vdW-DF2 was 4.0 decades off, too high in 8, and misses). About half of those references are our estimates from the dose that saturates a face, whereas the calculation is for its best site. The 12 chances that H₂ or CH₄ reacts at a collision with a metal were 1.6 decades off, too high in 12, which passes (rev-vdW-DF2 was 1.0 decades off, too high in 10, and passes). The 43 full layers' densities were 27% off, which misses. On metals the outcome was right for 42 of 43 molecules that react on heating, and 18 of 27 that leave whole, which misses. Another 5 of its slowest cases hadn't ended. No rate was checked for a precursor of Mo, Ru or Hf, on a native oxide, or for any precursor on a layer. These are calculated steps on ideal slabs, and no forecast of whether or where a film grows, even where the methods agree. A rule that we built on such steps called 22 of 50 published cases of selective deposition rightly (44%), where always saying “no selectivity” gets 25."], "members": [{"member": "BuSH [butanethiol]", "note": "Cl* + BuSH → SBu* + HCl.", "r²SCAN+rVV10": 1.72, "rev-vdW-DF2": 1.67, "optB88-vdW": 1.74, "HSE06-D3(BJ)": 1.69, "ωB97M-V": 1.91}, {"member": "SiMe₃(NMe₂) [(dimethylamino)trimethylsilane]", "note": "Cl* + SiMe₃(NMe₂) → NMe₂* + SiMe₃Cl.", "r²SCAN+rVV10": 3.0, "rev-vdW-DF2": 2.77, "optB88-vdW": 2.73, "HSE06-D3(BJ)": 3.1}, {"member": "aniline", "note": "Cl* + aniline → NHPh* + HCl. Its saddle is very loose, or another motion's.", "r²SCAN+rVV10": 1.52, "rev-vdW-DF2": 1.5, "optB88-vdW": 1.54, "HSE06-D3(BJ)": 1.44, "ωB97M-V": 1.54}], "agreement": {"margin": 0.03, "all methods": {"on_each_member's_sign": {"agree": 3, "disagree": 0}, "on_each_pair's_order": {"agree": 3, "disagree": 0}}, "rev-vdW-DF2 against r²SCAN+rVV10": {"on_each_member's_sign": {"agree": 3, "disagree": 0}, "on_each_pair's_order": {"agree": 3, "disagree": 0}, "mean_difference": -0.1, "mean_absolute_difference_as_percent_of_the_mean_size": 4.8, "mean_absolute_difference_in_changes_between_members_as_percent_of_their_mean_size": 14.2}, "optB88-vdW against r²SCAN+rVV10": {"on_each_member's_sign": {"agree": 3, "disagree": 0}, "on_each_pair's_order": {"agree": 3, "disagree": 0}, "mean_difference": -0.0767, "mean_absolute_difference_as_percent_of_the_mean_size": 5.0, "mean_absolute_difference_in_changes_between_members_as_percent_of_their_mean_size": 19.6}, "HSE06-D3(BJ) against r²SCAN+rVV10": {"on_each_member's_sign": {"agree": 3, "disagree": 0}, "on_each_pair's_order": {"agree": 3, "disagree": 0}, "mean_difference": -0.00333, "mean_absolute_difference_as_percent_of_the_mean_size": 3.4, "mean_absolute_difference_in_changes_between_members_as_percent_of_their_mean_size": 12.2}, "ωB97M-V against r²SCAN+rVV10": {"on_each_member's_sign": {"agree": 2, "disagree": 0}, "on_each_pair's_order": {"agree": 1, "disagree": 0}, "mean_difference": 0.105, "mean_absolute_difference_as_percent_of_the_mean_size": 6.5, "mean_absolute_difference_in_changes_between_members_as_percent_of_their_mean_size": 85.0}}}, {"quantity": "the fastest reaction's effective free-energy barrier G at 250 °C and 10 Pa, in eV, such that its rate for a site is (kT/h) exp(−G/kT)", "methods_and_checks": ["Plane-wave PAW DFT on slabs in the DFT code. Learned potentials proposed the structures, r²SCAN+rVV10 converged them, and any other method is a single point on those. Energies have no zero-point terms. The fastest of the searched reactions is taken for each member, by transition-state theory at 250 °C and 10 Pa, so its sort can change along the series. No rate can exceed the gas's collisions with a site. A star marks what is bound to the surface, and an amorphous face is one small patch, whose sites may not be typical. A product can fall back until its by-product leaves, or until a further step uses it up, which is assumed to take a second. An H atom that splits off an arriving molecule on a metal is assumed not to return. This method's transition states missed our check against measurements: r²SCAN+rVV10 put 18 of 19, mostly of small molecules on silicon and metals, lower against the gas than experiments do, and was off by 0.38 eV on average (76% of their mean size, or 3.7 decades in a rate at 250 °C), and rev-vdW-DF2 by 0.30 eV (59%). A second check judged r²SCAN+rVV10's mean errors by pass marks that we fixed beforehand. Its measurements are mostly of small molecules, and its desorptions mostly of weakly bound ones, near 200 K. The 55 free-energy barriers to desorption from metals were 22% off, mostly too high, which passes, but is no better than guessing one value for all (rev-vdW-DF2 was 30% off, mostly too low, and misses). Without Au and Ag r²SCAN+rVV10's error is 32%, which would miss. The 31 on bare oxides and graphite were 18% off, which passes (rev-vdW-DF2 was 29% off, and misses). The 20 prefactors of desorption were 1.5 decades off, mostly too high, which only just passes, but is no better than guessing one value for all. The 16 free-energy barriers to a first reaction on metals were 26% off, mostly too low, which misses (rev-vdW-DF2 was 26% off, mostly too low, and misses). The 14 free-energy barriers to a layer's decomposition on metals were 51% off, mostly too high, which misses, and is no better than guessing one value for all (rev-vdW-DF2 was 50% off, and misses). The worst was four times too high, in a perfect layer that left its fragments no free site, and 3 more layers gave no value. The 10 chances that a precursor reacts at a collision were 4.2 decades off, too high in 8, which misses, and is no better than guessing one value for all (rev-vdW-DF2 was 4.0 decades off, too high in 8, and misses). About half of those references are our estimates from the dose that saturates a face, whereas the calculation is for its best site. The 12 chances that H₂ or CH₄ reacts at a collision with a metal were 1.6 decades off, too high in 12, which passes (rev-vdW-DF2 was 1.0 decades off, too high in 10, and passes). The 43 full layers' densities were 27% off, which misses. On metals the outcome was right for 42 of 43 molecules that react on heating, and 18 of 27 that leave whole, which misses. Another 5 of its slowest cases hadn't ended. No rate was checked for a precursor of Mo, Ru or Hf, on a native oxide, or for any precursor on a layer. These are calculated steps on ideal slabs, and no forecast of whether or where a film grows, even where the methods agree. A rule that we built on such steps called 22 of 50 published cases of selective deposition rightly (44%), where always saying “no selectivity” gets 25."], "members": [{"member": "BuSH [butanethiol]", "note": "Cl* + BuSH → SBu* + HCl. In r²SCAN+rVV10 that rate is 10^-13.5 s⁻¹.", "r²SCAN+rVV10": 2.75, "rev-vdW-DF2": 2.75, "optB88-vdW": 2.66, "HSE06-D3(BJ)": 2.6, "ωB97M-V": 2.87}, {"member": "SiMe₃(NMe₂) [(dimethylamino)trimethylsilane]", "note": "Cl* + SiMe₃(NMe₂) → NMe₂* + SiMe₃Cl. In r²SCAN+rVV10 that rate is 10^-28.6 s⁻¹.", "r²SCAN+rVV10": 4.32, "rev-vdW-DF2": 4.13, "optB88-vdW": 3.9, "HSE06-D3(BJ)": 4.29}, {"member": "aniline", "note": "Cl* + aniline → NHPh* + HCl. Its saddle is very loose, or another motion's. In r²SCAN+rVV10 that rate is 10^-10.6 s⁻¹.", "r²SCAN+rVV10": 2.45, "rev-vdW-DF2": 2.5, "optB88-vdW": 2.38, "HSE06-D3(BJ)": 2.28, "ωB97M-V": 2.4}], "agreement": {"margin": 0.05, "all methods": {"on_each_member's_sign": {"agree": 3, "disagree": 0}, "on_each_pair's_order": {"agree": 3, "disagree": 0}}, "rev-vdW-DF2 against r²SCAN+rVV10": {"on_each_member's_sign": {"agree": 3, "disagree": 0}, "on_each_pair's_order": {"agree": 3, "disagree": 0}, "mean_difference": -0.0467, "mean_absolute_difference_as_percent_of_the_mean_size": 2.5, "mean_absolute_difference_in_changes_between_members_as_percent_of_their_mean_size": 12.8}, "optB88-vdW against r²SCAN+rVV10": {"on_each_member's_sign": {"agree": 3, "disagree": 0}, "on_each_pair's_order": {"agree": 3, "disagree": 0}, "mean_difference": -0.193, "mean_absolute_difference_as_percent_of_the_mean_size": 6.1, "mean_absolute_difference_in_changes_between_members_as_percent_of_their_mean_size": 18.7}, "HSE06-D3(BJ) against r²SCAN+rVV10": {"on_each_member's_sign": {"agree": 3, "disagree": 0}, "on_each_pair's_order": {"agree": 3, "disagree": 0}, "mean_difference": -0.117, "mean_absolute_difference_as_percent_of_the_mean_size": 3.7, "mean_absolute_difference_in_changes_between_members_as_percent_of_their_mean_size": 7.5}, "ωB97M-V against r²SCAN+rVV10": {"on_each_member's_sign": {"agree": 2, "disagree": 0}, "on_each_pair's_order": {"agree": 1, "disagree": 0}, "mean_difference": 0.035, "mean_absolute_difference_as_percent_of_the_mean_size": 3.3, "mean_absolute_difference_in_changes_between_members_as_percent_of_their_mean_size": 56.7}}}]}